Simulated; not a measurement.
{"series": "Ru(dmbd)(CO)3* + O* → Ru(dmbd)(CO)2* + CO2* (dmbd is 2,3-dimethylbutadiene, C6H10), on the clean faces of conductors", "what_changes": "the face", "about": "These values are gathered from the members' own records, and the series may have further members that aren't given here. A pair of members is compared in the methods that have both. The methods disagree on it if two put it in opposite orders, each by more than any stated margin, and it's otherwise too close to tell if one is within that margin. Signs are counted likewise. A percentage is null where the mean size is within the margin. Agreement between methods doesn't show that they're right.", "quantities": [{"quantity": "the reaction's energy, in eV", "methods_and_checks": ["Plane-wave PAW DFT. rev-vdW-DF2 made the structures and vibrations, from starts that learned potentials proposed, and r²SCAN+rVV10, optB88-vdW and RPBE are single points on those structures. optB88-vdW is close kin to rev-vdW-DF2, so their agreement shows little, and RPBE has no dispersion, so it binds large fragments too weakly. A star marks what is adsorbed. Each fragment is alone in its cell on a clean face, where a film that grows is crowded and rough. Energies are electronic, with no zero-point energy unless they say so. Against 9 binding energies of H, O and small molecules on Ru, Rh and Ir, derived from measurements, the mean absolute error was 0.33 eV (29% of the mean size) in rev-vdW-DF2, 0.49 (43%) in r²SCAN+rVV10, 0.33 (29%) in optB88-vdW and 0.29 (25%) in RPBE. In rev-vdW-DF2, all of them were too strong. RPBE's error is mostly that of NH₃ and two alkanes, which it binds too weakly or not at all. In rev-vdW-DF2, 7 differences between them of over 0.2 eV (0.61 on average) were 25% off, and 100% had the right sign. So rev-vdW-DF2 missed our pass mark (0.2 eV and 25%, with differences under 50% off and 85% right in sign). Trends between faces are barely tested. No measured case had a halogen, a precursor or a large ligand, or was on Mo or a compound. In all 26 whole reactions that were checked against tabulated enthalpies (of metal halides, carbonyls and RuO₄), all four methods put the way from the gaseous precursor to the film too far uphill, by a mean 1.6 to 1.9 eV a molecule (47% to 57% of the mean size). Their spread doesn't show this error, and how it's shared among the steps is unknown."], "members": [{"member": "Ru(0001)", "note": "Ru(dmbd)(CO)3* has a ligand that touches its Ru only by another atom than the usual C, which is 2.70 Å away.", "rev-vdW-DF2": 0.96, "r²SCAN+rVV10": 1.01, "optB88-vdW": 1.05, "RPBE": 0.54}, {"member": "Ru(10-11)", "rev-vdW-DF2": 0.66, "r²SCAN+rVV10": 0.64, "optB88-vdW": 0.67, "RPBE": 0.54}, {"member": "Ru(10-15)", "note": "Ru(dmbd)(CO)2* is 0.18 eV higher in rev-vdW-DF2 in the lowest pose found with no bond past the usual limit.", "rev-vdW-DF2": -0.12, "r²SCAN+rVV10": -0.21, "optB88-vdW": -0.07, "RPBE": -0.01}], "agreement": {"margin": 0.05, "all methods but RPBE": {"on_each_member's_sign": {"agree": 3, "disagree": 0}, "on_each_pair's_order": {"agree": 3, "disagree": 0}}, "all methods": {"on_each_member's_sign": {"agree": 2, "disagree": 0, "too_close_to_tell": 1}, "on_each_pair's_order": {"agree": 2, "disagree": 0, "too_close_to_tell": 1}}, "r²SCAN+rVV10 against rev-vdW-DF2": {"on_each_member's_sign": {"agree": 3, "disagree": 0}, "on_each_pair's_order": {"agree": 3, "disagree": 0}, "mean_difference": -0.02, "mean_absolute_difference_as_percent_of_the_mean_size": 9.2, "mean_absolute_difference_in_changes_between_members_as_percent_of_their_mean_size": 13.0}, "optB88-vdW against rev-vdW-DF2": {"on_each_member's_sign": {"agree": 3, "disagree": 0}, "on_each_pair's_order": {"agree": 3, "disagree": 0}, "mean_difference": 0.05, "mean_absolute_difference_as_percent_of_the_mean_size": 8.6, "mean_absolute_difference_in_changes_between_members_as_percent_of_their_mean_size": 7.4}, "RPBE against rev-vdW-DF2": {"on_each_member's_sign": {"agree": 2, "disagree": 0, "too_close_to_tell": 1}, "on_each_pair's_order": {"agree": 2, "disagree": 0, "too_close_to_tell": 1}, "mean_difference": -0.143, "mean_absolute_difference_as_percent_of_the_mean_size": 37.4, "mean_absolute_difference_in_changes_between_members_as_percent_of_their_mean_size": 49.1}}}, {"quantity": "the barrier, as the rise from the reactants to the highest of them, the top and the products, in eV", "methods_and_checks": ["Plane-wave PAW DFT. rev-vdW-DF2 made the structures and vibrations, from starts that learned potentials proposed, and r²SCAN+rVV10, optB88-vdW and RPBE are single points on those structures. optB88-vdW is close kin to rev-vdW-DF2, so their agreement shows little, and RPBE has no dispersion, so it binds large fragments too weakly. A star marks what is adsorbed. Each fragment is alone in its cell on a clean face, where a film that grows is crowded and rough. Energies are electronic, with no zero-point energy unless they say so. Against 15 barriers of small molecules on Ru, Rh, Ir and NiAl, derived from measurements (three are those of functionals that match molecular beams, one of them RPBE), the mean absolute error was 0.41 eV (46% of the mean size) in rev-vdW-DF2, 0.50 (55%) in r²SCAN+rVV10, 0.35 (39%) in optB88-vdW and 0.16 (18%) in RPBE. On average rev-vdW-DF2 put the 7 from the gas 0.56 eV (77%) too low, the 5 splittings on the surface 0.29 eV (31%) too low and the 3 recombinations 0.28 eV (22%) too high. In rev-vdW-DF2, 29 differences between them of over 0.2 eV (0.87 on average) were 58% off, and 86% had the right sign. So rev-vdW-DF2 missed our pass mark (0.2 eV and 25%, with differences under 50% off and 85% right in sign). RPBE met it. Trends between faces are barely tested. No measured case had a halogen, a precursor or a large ligand, or was on Mo or a silicide. In all 26 whole reactions that were checked against tabulated enthalpies (of metal halides, carbonyls and RuO₄), all four methods put the way from the gaseous precursor to the film too far uphill, by a mean 1.6 to 1.9 eV a molecule (47% to 57% of the mean size). Their spread doesn't show this error, and how it's shared among the steps is unknown."], "members": [{"member": "Ru(0001)", "note": "On the lowest proposed path DFT couldn't converge this step's saddle, so the barrier is only an estimate, which may be too high or too low. Ru(dmbd)(CO)3* has a ligand that touches its Ru only by another atom than the usual C, which is 2.70 Å away.", "rev-vdW-DF2": 1.85, "r²SCAN+rVV10": 2.02, "optB88-vdW": 1.86, "RPBE": 1.63}, {"member": "Ru(10-11)", "note": "On the lowest proposed path DFT couldn't converge this step's saddle, so the barrier is only an estimate, which may be too high or too low. ", "rev-vdW-DF2": 1.64, "r²SCAN+rVV10": 1.8, "optB88-vdW": 1.5, "RPBE": 1.55}, {"member": "Ru(10-15)", "note": "On the lowest proposed path DFT couldn't converge this step's saddle, so the barrier is only an estimate, which may be too high or too low. Ru(dmbd)(CO)2* is 0.18 eV higher in rev-vdW-DF2 in the lowest pose found with no bond past the usual limit. ", "rev-vdW-DF2": 1.41, "r²SCAN+rVV10": 1.55, "optB88-vdW": 1.41, "RPBE": 1.35}], "agreement": {"margin": 0.05, "all methods but RPBE": {"on_each_member's_sign": {"agree": 3, "disagree": 0}, "on_each_pair's_order": {"agree": 3, "disagree": 0}}, "all methods": {"on_each_member's_sign": {"agree": 3, "disagree": 0}, "on_each_pair's_order": {"agree": 3, "disagree": 0}}, "r²SCAN+rVV10 against rev-vdW-DF2": {"on_each_member's_sign": {"agree": 3, "disagree": 0}, "on_each_pair's_order": {"agree": 3, "disagree": 0}, "mean_difference": 0.157, "mean_absolute_difference_as_percent_of_the_mean_size": 9.6, "mean_absolute_difference_in_changes_between_members_as_percent_of_their_mean_size": 6.8}, "optB88-vdW against rev-vdW-DF2": {"on_each_member's_sign": {"agree": 3, "disagree": 0}, "on_each_pair's_order": {"agree": 3, "disagree": 0}, "mean_difference": -0.0433, "mean_absolute_difference_as_percent_of_the_mean_size": 3.1, "mean_absolute_difference_in_changes_between_members_as_percent_of_their_mean_size": 34.1}, "RPBE against rev-vdW-DF2": {"on_each_member's_sign": {"agree": 3, "disagree": 0}, "on_each_pair's_order": {"agree": 3, "disagree": 0}, "mean_difference": -0.123, "mean_absolute_difference_as_percent_of_the_mean_size": 7.6, "mean_absolute_difference_in_changes_between_members_as_percent_of_their_mean_size": 36.4}}}]}